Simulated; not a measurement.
{"formula": "C6H8Br2O2S", "space_group": "P-1", "property": "electric field gradients and quadrupole couplings", "method": {"name": "r²SCAN+rVV10", "program": "dft", "known_error": "In our tests on 74 crystals, 83 quadrupole couplings of various elements lay typically 10% from the measured ones, and within 25% four times in five, though small ones can be far off."}, "notes": ["The gradients are for atoms at rest. Vzz is the tensor's principal value of largest size. A coupling is the size of eQVzz/h, for the isotope's tabulated quadrupole moment Q (Stone, IAEA, INDC(NDS)-0833, 2021). A site's number counts its element's sites in the structure's order.", "Our tests had no ²H. Where water or a CH₃, NH₃ or NH₄ group turns, a measured coupling is an average, and can be far smaller.", "The remaining notes are on the crystal's structure and ground state.", "In a crystal of molecules, the gap in r²SCAN+rVV10 was typically 35 to 45% narrower than by G₀W₀ in our tests."], "caution": "Some of these results are doubtful; see the notes after them.", "values": {"sites": {"C1": {"Vzz_1e21_V_per_m2": 1.91, "asymmetry": 0.51}, "C2": {"Vzz_1e21_V_per_m2": 2.07, "asymmetry": 0.83}, "C3": {"Vzz_1e21_V_per_m2": 4.87, "asymmetry": 0.29}, "C4": {"Vzz_1e21_V_per_m2": 1.81, "asymmetry": 0.53}, "C5": {"Vzz_1e21_V_per_m2": 1.83, "asymmetry": 0.91}, "C6": {"Vzz_1e21_V_per_m2": 4.96, "asymmetry": 0.28}, "C7": {"Vzz_1e21_V_per_m2": 1.99, "asymmetry": 0.48}, "C8": {"Vzz_1e21_V_per_m2": 1.83, "asymmetry": 0.92}, "C9": {"Vzz_1e21_V_per_m2": 4.92, "asymmetry": 0.25}, "C10": {"Vzz_1e21_V_per_m2": 1.98, "asymmetry": 0.51}, "C11": {"Vzz_1e21_V_per_m2": 4.64, "asymmetry": 0.32}, "C12": {"Vzz_1e21_V_per_m2": 2.04, "asymmetry": 0.77}, "H1": {"Vzz_1e21_V_per_m2": 2.67, "asymmetry": 0.03, "isotope": "2H", "quadrupole_coupling_size_MHz": 0.185, "highest_NQR_line_MHz": 0.14}, "H2": {"Vzz_1e21_V_per_m2": 2.64, "asymmetry": 0.04, "isotope": "2H", "quadrupole_coupling_size_MHz": 0.183, "highest_NQR_line_MHz": 0.139}, "H3": {"Vzz_1e21_V_per_m2": 2.73, "asymmetry": 0.06, "isotope": "2H", "quadrupole_coupling_size_MHz": 0.188, "highest_NQR_line_MHz": 0.144}, "H4": {"Vzz_1e21_V_per_m2": 2.73, "asymmetry": 0.02, "isotope": "2H", "quadrupole_coupling_size_MHz": 0.189, "highest_NQR_line_MHz": 0.142}, "H5": {"Vzz_1e21_V_per_m2": 2.72, "asymmetry": 0.02, "isotope": "2H", "quadrupole_coupling_size_MHz": 0.188, "highest_NQR_line_MHz": 0.142}, "H6": {"Vzz_1e21_V_per_m2": 2.73, "asymmetry": 0.03, "isotope": "2H", "quadrupole_coupling_size_MHz": 0.189, "highest_NQR_line_MHz": 0.143}, "H7": {"Vzz_1e21_V_per_m2": 2.72, "asymmetry": 0.02, "isotope": "2H", "quadrupole_coupling_size_MHz": 0.188, "highest_NQR_line_MHz": 0.142}, "H8": {"Vzz_1e21_V_per_m2": 2.76, "asymmetry": 0.02, "isotope": "2H", "quadrupole_coupling_size_MHz": 0.191, "highest_NQR_line_MHz": 0.144}, "H9": {"Vzz_1e21_V_per_m2": 2.77, "asymmetry": 0.02, "isotope": "2H", "quadrupole_coupling_size_MHz": 0.191, "highest_NQR_line_MHz": 0.144}, "H10": {"Vzz_1e21_V_per_m2": 2.77, "asymmetry": 0.03, "isotope": "2H", "quadrupole_coupling_size_MHz": 0.191, "highest_NQR_line_MHz": 0.145}, "H11": {"Vzz_1e21_V_per_m2": 2.64, "asymmetry": 0.03, "isotope": "2H", "quadrupole_coupling_size_MHz": 0.183, "highest_NQR_line_MHz": 0.139}, "H12": {"Vzz_1e21_V_per_m2": 2.71, "asymmetry": 0.03, "isotope": "2H", "quadrupole_coupling_size_MHz": 0.188, "highest_NQR_line_MHz": 0.142}, "H13": {"Vzz_1e21_V_per_m2": 2.67, "asymmetry": 0.03, "isotope": "2H", "quadrupole_coupling_size_MHz": 0.185, "highest_NQR_line_MHz": 0.14}, "H14": {"Vzz_1e21_V_per_m2": 2.73, "asymmetry": 0.04, "isotope": "2H", "quadrupole_coupling_size_MHz": 0.189, "highest_NQR_line_MHz": 0.143}, "H15": {"Vzz_1e21_V_per_m2": 2.7, "asymmetry": 0.04, "isotope": "2H", "quadrupole_coupling_size_MHz": 0.187, "highest_NQR_line_MHz": 0.142}, "H16": {"Vzz_1e21_V_per_m2": 2.74, "asymmetry": 0.05, "isotope": "2H", "quadrupole_coupling_size_MHz": 0.189, "highest_NQR_line_MHz": 0.144}, "O1": {"Vzz_1e21_V_per_m2": 12.2, "asymmetry": 0.02, "isotope": "17O", "quadrupole_coupling_size_MHz": 7.55, "highest_NQR_line_MHz": 2.26}, "O2": {"Vzz_1e21_V_per_m2": 12.3, "asymmetry": 0.08, "isotope": "17O", "quadrupole_coupling_size_MHz": 7.6, "highest_NQR_line_MHz": 2.28}, "O3": {"Vzz_1e21_V_per_m2": 12.3, "asymmetry": 0.08, "isotope": "17O", "quadrupole_coupling_size_MHz": 7.6, "highest_NQR_line_MHz": 2.28}, "O4": {"Vzz_1e21_V_per_m2": 12.2, "asymmetry": 0.04, "isotope": "17O", "quadrupole_coupling_size_MHz": 7.55, "highest_NQR_line_MHz": 2.26}, "S1": {"Vzz_1e21_V_per_m2": 1.23, "asymmetry": 0.66, "isotope": "33S", "quadrupole_coupling_size_MHz": 2.06, "highest_NQR_line_MHz": 1.1}, "S2": {"Vzz_1e21_V_per_m2": 0.93, "asymmetry": 0.87, "isotope": "33S", "quadrupole_coupling_size_MHz": 1.56, "highest_NQR_line_MHz": 0.875}, "Br1": {"Vzz_1e21_V_per_m2": 70.1, "asymmetry": 0.04, "Vzz_axis": "towards a neighbouring C", "isotope": "79Br", "quadrupole_coupling_size_MHz": 523, "highest_NQR_line_MHz": 262}, "Br2": {"Vzz_1e21_V_per_m2": 71.8, "asymmetry": 0.07, "Vzz_axis": "towards a neighbouring C", "isotope": "79Br", "quadrupole_coupling_size_MHz": 536, "highest_NQR_line_MHz": 268}, "Br3": {"Vzz_1e21_V_per_m2": 73.4, "asymmetry": 0.04, "Vzz_axis": "towards a neighbouring C", "isotope": "79Br", "quadrupole_coupling_size_MHz": 548, "highest_NQR_line_MHz": 274}, "Br4": {"Vzz_1e21_V_per_m2": 70.9, "asymmetry": 0.04, "Vzz_axis": "towards a neighbouring C", "isotope": "79Br", "quadrupole_coupling_size_MHz": 529, "highest_NQR_line_MHz": 265}}}, "structure": {"cell": {"a": 9.296, "b": 9.555, "c": 12.387, "alpha": 70.11, "beta": 73.65, "gamma": 62.06}, "sites": [["C", "2i", 0.0057, 0.2623, 0.2542], ["C", "2i", 0.0204, 0.2562, 0.3733], ["C", "2i", 0.1204, 0.6364, 0.5603], ["C", "2i", 0.1481, 0.7722, 0.0945], ["C", "2i", 0.1684, 0.1546, 0.408], ["C", "2i", 0.2115, 0.1242, 0.5216], ["C", "2i", 0.2979, 0.0718, 0.3188], ["C", "2i", 0.3166, 0.7708, 0.0521], ["C", "2i", 0.3422, 0.8895, 0.9448], ["C", "2i", 0.3697, 0.573, 0.2353], ["C", "2i", 0.3935, 0.3658, 0.9032], ["C", "2i", 0.4312, 0.6646, 0.1219], ["H", "2i", 0.0189, 0.3683, 0.1894], ["H", "2i", 0.0627, 0.8753, 0.1326], ["H", "2i", 0.1001, 0.6467, 0.4753], ["H", "2i", 0.1064, 0.7451, 0.7495], ["H", "2i", 0.095, 0.7658, 0.0288], ["H", "2i", 0.1086, 0.1713, 0.5867], ["H", "2i", 0.1642, 0.5097, 0.6097], ["H", "2i", 0.2898, -0.0033, 0.5547], ["H", "2i", 0.2512, 1.0133, 0.9453], ["H", "2i", 0.3146, 0.4961, 0.8857], ["H", "2i", 0.3404, 0.6313, 0.3056], ["H", "2i", 0.3769, 0.9443, 0.3527], ["H", "2i", 0.3732, 0.1394, 0.2692], ["H", "2i", 0.354, 0.3035, 0.989], ["H", "2i", 0.4515, 0.4439, 0.2608], ["H", "2i", 0.4648, 0.887, 0.9238], ["O", "2i", 0.0533, 0.6119, 0.3066], ["O", "2i", 0.1318, 0.9458, 0.2696], ["O", "2i", 0.2243, 0.4554, 0.1573], ["O", "2i", 0.254, 0.1102, 0.1029], ["S", "2i", 0.1787, 0.082, 0.2232], ["S", "2i", 0.1829, 0.5878, 0.2085], ["Br", "2i", 0.308, 0.8514, 0.8067], ["Br", "2i", 0.3129, 0.6892, 0.5324], ["Br", "2i", 0.342, 0.2886, 0.7939], ["Br", "2i", 0.3546, 0.2375, 0.5033]], "relaxed_in": "r²SCAN+rVV10", "starting_structure": "a measured one from the Crystallography Open Database"}, "ground_state": {"method": "r²SCAN+rVV10", "program": "dft", "energy_above_hull_meV_per_atom": 232, "magnetic_order": "none"}, "notes_on_the_results": {"notes": ["By Löwdin's projections, Br2's p orbital along the axis of Vzz holds 1.24 electrons, and the two across it 1.96 each on average; Br3's p orbital along the axis of Vzz holds 1.23 electrons, and the two across it 1.97 each on average; Br4's p orbital along the axis of Vzz holds 1.25 electrons, and the two across it 1.96 each on average. These counts move charge from anions to cations, so they compare only between sites with like neighbours, and to about 0.03 electron. In our tests such counts followed large changes of a gradient, but not always those of about 10%.", "Where the asymmetry is near 1, Vzz's sign and axis say little."]}, "run_times": {"this_property": ["r²SCAN+rVV10 single point with electric field gradients (76 atoms, 48 k-points): 34 s on 16 vCPUs (Intel Xeon).", "r²SCAN+rVV10 single point (76 atoms, 48 k-points): 38 s on 16 vCPUs (AMD EPYC).", "Together these used 19 vCPU-minutes."]}}